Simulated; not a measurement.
{"title": "Pt dissolved in TiAl₃", "series": ["Guests in TiAl₃, on the Al site", "Guests in TiAl₃, on the Ti site", "Pt in intermetallic compounds, on a host atom's site"], "method": "Plane-wave PAW DFT in our DFT code, in a neutral periodic cell of the ideal crystal, of fixed size, at 0 K, with no zero-point energy or spin–orbit coupling. The learned potential PET-MAD-S 1.6 proposed starting structures, and gives none of the values. r²SCAN relaxed them with quicker settings: a 2×2×2 k-mesh, a smearing of 0.2 eV, coarser grids, larger cores for a host's late metals, and plane waves that fade out around 390 eV. r²SCAN's energies are single points at those structures, on a 6×6×5 mesh (interpolated from a coarser one) with that cutoff at 570 eV and a search for lower electronic and magnetic states, and are extrapolated from a smearing of 0.1 eV to none. PBEsol, RPBE and optB86b-vdW gave single points on the coarse mesh, with spin only where r²SCAN has moments and with those structures stretched to each one's own lattice, and take r²SCAN's correction for the mesh.", "definitions": "A solution energy is that of putting one guest atom in the crystal, and is positive where that costs energy. The guest comes from face-centred cubic Pt. A removed host atom goes to a reservoir at either of two limits. Each is where the host meets that pure element (hexagonal close-packed Ti; face-centred cubic Al) or, if that comes first, where the other element's vacancies cost nothing. Each method has its own limits, which are named as in r²SCAN. These are outer bounds, which ignore antisites, the host's other compounds and any that the guest would form. A relaxation volume is by how much the defect would swell the crystal at a fixed shape (which the bulk modulus also assumes), from the cell's pressure. The strain energy is roughly what that swelling would take off the solution energy, and hasn't been taken off. A route's highest saddle includes the making of any vacancy, and so is its activation energy in equilibrium, along its easiest direction. Routes and sites that aren't listed aren't compared, and may be lower.", "known_errors": "These solution energies haven't been checked against measurements. In compounds, activation energies were on average 51% off the measured ones, and 9 of 10 were too high. That misses our mark for the values. In tests, a final mesh 1.6 times as dense moved 9 solution energies by 0.03 eV on average (0.9% of their size, and 0.06 eV at most). Cells of twice the size moved 15 solution energies by 0.05 eV on average (1.4% of their size, and 0.19 eV at most). VASP in our DFT code's place moved 9 solution energies by 0.01 eV on average (0.3% of their size, and 0.03 eV at most).", "doubts": ["Some of these results are doubtful; see the notes after them."], "host": {"name": "TiAl₃", "structure": "TiAl₃ type", "space_group": "I4/mmm (139)", "r²SCAN lattice constants, Å": [3.825, 3.825, 8.56], "r²SCAN bulk modulus, GPa": 115, "supercell": "108 sites, at least 11.48 Å from their images", "formation energy, eV per atom": {"r²SCAN": -0.43, "PBEsol": -0.4, "RPBE": -0.39, "optB86b-vdW": -0.4}, "r²SCAN mean Bader charges, e": {"Ti": 0.9, "Al": -0.3}, "r²SCAN chemical potentials, in eV from the pure elements'": {"Ti-rich": {"Ti": 0.0, "Al": -0.58}, "Al-rich": {"Ti": -1.74, "Al": 0.0}}}, "sites": {"on the Ti site": {"solution energy, eV": {"against pure Ti": {"r²SCAN": 0.2, "PBEsol": 0.15, "RPBE": 0.09, "optB86b-vdW": 0.15}, "Ti-rich": {"r²SCAN": 0.2, "PBEsol": 0.15, "RPBE": 0.09, "optB86b-vdW": 0.15}, "Al-rich": {"r²SCAN": -1.54, "PBEsol": -1.47, "RPBE": -1.46, "optB86b-vdW": -1.46}}, "agreement": "r²SCAN, PBEsol, RPBE and optB86b-vdW put its value against pure Ti from 0.09 to 0.20 eV, a spread of 55% of r²SCAN's value.", "in r²SCAN": {"guest's nearest atoms' distances, Å": {"Al": [2.67, 2.67, 2.67, 2.67, 2.91, 2.91, 2.91, 2.91, 2.91, 2.91, 2.91, 2.91]}, "guest's Bader charge, e": -2.85, "guest's Bader volume, Å³": 30.0, "guest's moment, μB": 0.0, "relaxation volume, Å³": -3.0, "those distances in the perfect crystal, Å": {"Al": [2.71, 2.71, 2.71, 2.71, 2.87, 2.87, 2.87, 2.87, 2.87, 2.87, 2.87, 2.87]}, "guest's distance from the site, Å": 0.0, "largest move of a host atom, Å": 0.04, "strain energy of the fixed cell, eV": 0.0, "atoms around the guest (x y z from it, Å)": "Al 1.89 1.89 0.00; Al -1.89 -1.89 0.00; Al 1.89 -1.89 0.00; Al -1.89 1.89 0.00; Al 0.00 -1.95 -2.16; Al 1.95 0.00 -2.16; Al -1.95 0.00 -2.16; Al 0.00 1.95 -2.16; Al 1.95 0.00 2.16; Al 0.00 -1.95 2.16; Al 0.00 1.95 2.16; Al -1.95 0.00 2.16"}}, "on the Al site": {"solution energy, eV": {"against pure Al": {"r²SCAN": -0.84, "PBEsol": -0.82, "RPBE": -0.84, "optB86b-vdW": -0.79}, "Ti-rich": {"r²SCAN": -1.42, "PBEsol": -1.36, "RPBE": -1.35, "optB86b-vdW": -1.32}, "Al-rich": {"r²SCAN": -0.84, "PBEsol": -0.82, "RPBE": -0.84, "optB86b-vdW": -0.79}}, "agreement": "r²SCAN, PBEsol, RPBE and optB86b-vdW put its value against pure Al from -0.84 to -0.79 eV, a spread of 6% of r²SCAN's value.", "in r²SCAN": {"guest's nearest atoms' distances, Å": {"Al": [2.66, 2.66, 2.66, 2.66, 2.78, 2.78, 2.78, 2.78], "Ti": [2.89, 2.89, 2.89, 2.89]}, "guest's Bader charge, e": -3.27, "guest's Bader volume, Å³": 29.4, "guest's moment, μB": 0.0, "relaxation volume, Å³": -0.9, "those distances in the perfect crystal, Å": {"Al": [2.71, 2.71, 2.71, 2.71, 2.87, 2.87, 2.87, 2.87], "Ti": [2.87, 2.87, 2.87, 2.87]}, "guest's distance from the site, Å": 0.0, "largest move of a host atom, Å": 0.1, "strain energy of the fixed cell, eV": 0.0, "atoms around the guest (x y z from it, Å)": "Al 1.88 -1.88 0.00; Al -1.88 1.88 0.00; Al -1.88 -1.88 0.00; Al 1.88 1.88 0.00; Al 0.00 -1.88 2.05; Al 0.00 1.88 2.05; Al -1.88 0.00 -2.05; Al 1.88 0.00 -2.05; Ti -1.94 0.00 2.14; Ti 1.94 0.00 2.14; Ti 0.00 -1.94 -2.15; Ti 0.00 1.94 -2.15", "each Wyckoff site's energy over the lowest, with the quicker settings, eV": [["2b", 0.96], ["4d", 0.0]]}}}, "compared": {"Ti-rich": {"lowest of these sites": {"r²SCAN": "Al site", "PBEsol": "Al site", "RPBE": "Al site", "optB86b-vdW": "Al site"}, "each route's highest saddle over the guest on its lowest site, eV": {"by Al vacancies": {"r²SCAN": 3.14, "PBEsol": 3.11, "RPBE": 2.81, "optB86b-vdW": 2.91}}}, "Al-rich": {"lowest of these sites": {"r²SCAN": "Ti site", "PBEsol": "Ti site", "RPBE": "Ti site", "optB86b-vdW": "Ti site"}, "each route's highest saddle over the guest on its lowest site, eV": {"by Al vacancies": {"r²SCAN": 4.42, "PBEsol": 4.3, "RPBE": 3.95, "optB86b-vdW": 4.13}}}}, "notes_on_the_results": {"doubts": ["The route by Al vacancies has doubts, which its own record lists."]}, "run_times": ["r²SCAN relaxation of the perfect supercell, in our DFT code (108 atoms): 36 s on 16 vCPUs (AMD EPYC).", "r²SCAN single points at the full cutoff, on the fine mesh with a search for lower electronic states, and on the coarse mesh, in our DFT code, 3 runs (108 atoms): 334 to 596 s each on 32 vCPUs (AMD EPYC).", "single points in PBEsol, RPBE, optB86b-vdW, in our DFT code, 3 runs (108 atoms): 132 to 176 s each on 8 vCPUs (AMD EPYC, Intel Xeon).", "relaxations of a reference crystal or molecule in each functional, in our DFT code, 8 runs (1 to 4 atoms): 8 to 109 s each on 8 vCPUs (AMD EPYC).", "a search for single sites' forms with the learned potential PET-MAD-S 1.6, which only proposes structures, 2 runs (108 atoms): 135 to 241 s each on 4 vCPUs (AMD EPYC).", "r²SCAN relaxations of one site, in our DFT code, 2 runs (108 atoms): 89 to 167 s each on 8 vCPUs (AMD EPYC, Intel Xeon)."]}